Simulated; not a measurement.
{"formula": "Sr2Rh4Sn3", "space_group": "Cmce", "property": "electric field gradients and quadrupole couplings", "method": {"name": "r²SCAN", "program": "dft", "known_error": "In our tests on 74 crystals, 83 quadrupole couplings of various elements lay typically 10% from the measured ones, and within 25% four times in five, though small ones can be far off."}, "notes": ["The gradients are for atoms at rest. Vzz is the tensor's principal value of largest size. A coupling is the size of eQVzz/h, for the isotope's tabulated quadrupole moment Q (Stone, IAEA, INDC(NDS)-0833, 2021). A site's number counts its element's sites in the structure's order.", "Spin–orbit coupling is left out, which can move the gradients at and beside Sn. In our tests it moved some heavy elements' by next to nothing, and Bi's in Bi₂Se₃ by over half."], "caution": "Some of these results are doubtful; see the notes after them.", "values": {"sites": {"Sr": {"Vzz_1e21_V_per_m2": -2.48, "asymmetry": 0.91, "Vzz_axis": "along a", "isotope": "87Sr", "quadrupole_coupling_size_MHz": 18.3, "highest_NQR_line_MHz": 2.83}, "Rh1": {"Vzz_1e21_V_per_m2": -4.1, "asymmetry": 0.92}, "Rh2": {"Vzz_1e21_V_per_m2": -3.85, "asymmetry": 0.71}, "Sn1": {"Vzz_1e21_V_per_m2": 13.3, "asymmetry": 0.8}, "Sn2": {"Vzz_1e21_V_per_m2": 12.1, "asymmetry": 0.59}}}, "structure": {"cell": {"a": 6.14, "b": 16.15, "c": 7.514}, "sites": [["Sr", "8f", 0, 0.1017, 0.4176], ["Rh", "8e", 0.25, 0.4302, 0.25], ["Rh", "8f", 0, 0.1758, 0.0185], ["Sn", "4a", 0, 0, 0], ["Sn", "8e", 0.25, 0.2677, 0.25]], "relaxed_in": "r²SCAN", "starting_structure": "a calculated one from the Alexandria database"}, "ground_state": {"method": "r²SCAN", "program": "dft", "energy_above_hull_meV_per_atom": 38, "magnetic_order": "none"}, "notes_on_the_results": {"notes": ["At Rh1, Rh2, Sn1 and Sn2, a coarser mesh of k-points may change the gradient by up to a quarter, or by 0.04 × 10²¹ V/m² where it is small.", "Where the asymmetry is near 1, Vzz's sign and axis say little."]}, "run_times": {"this_property": ["r²SCAN single point with electric field gradients, 2 runs (18 atoms): 11 s (240 k-points) and 29 s (576 k-points) on 16 vCPUs (AMD EPYC)."]}}